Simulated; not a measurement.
{"formula": "BaAgSb", "space_group": "P6_3/mmc", "property": "surface energy and band edges", "of": {"face": "(0 0 0 1)", "termination": "half a plane of Ba, with AgSb at 2.30 Å beneath it as cut"}, "method": {"name": "r²SCAN+rVV10 on a slab, with HSE06 for the band edges that are marked so", "program": "dft", "known_error": "In our tests on ten faces, ionisation energies were on average 0.4 eV off in HSE06 and 0.8 in r²SCAN, and up to 1.1 and 1.7 too low (MgO), and seven faces' affinities 0.3 and 0.4 eV off on average, and up to 0.9 and 1.2; the surface energy is untested."}, "notes": ["Those differ slightly, which adds to the error of any difference between the runs, and can by itself fail a check.", "The band edges given are the crystal's own.", "The surface stress is rough: in our test on one face of a metal, it went from 0.8 to 1.9 N/m with the mesh and the thickness.", "The cut leaves half of one plane on each side, and a face that ends in a whole plane can have very different values.", "The cut breaks 14.8 Ba–Ag (3.62 Å) and 14.8 Ba–Sb (3.62 Å) bonds per nm², for the two new faces together.", "The Ba–Ag pairs were taken for bonds by their distances alone. Here those atoms are at most weakly bonded to each other, so those pairs are better read as contacts.", "The slab is bare and stoichiometric. A learned potential (PET-OMat) chose its cut and starting positions, from which r²SCAN+rVV10 relaxed it, with its middle held. A reconstruction may have been missed.", "The remaining notes are on the crystal's structure and ground state.", "With spin–orbit coupling a gap in r²SCAN+rVV10 is usually too narrow, so it needn't be nearer the real one than the gap without."], "caution": "Some of these results are doubtful; see the notes after them.", "values": {"surface_energy_J_per_m2": 0.89, "ionisation_energy_eV": 1.21, "electron_affinity_eV": 0.95, "ionisation_energy_hse06_eV": 1.07, "electron_affinity_hse06_eV": 0.56, "work_function_eV": 1.25, "gap_at_face_eV": 0.0, "tensile_surface_stress_averaged_over_directions_N_per_m": 0.1, "outer_atoms_move_out_from_slab_middle_A": {"Ba": -0.39}}, "structure": {"cell": {"a": 4.843, "c": 9.202}, "sites": [["Ba", "2a", 0, 0, 0], ["Ag", "2c", "1/3", "2/3", 0.25], ["Sb", "2d", "1/3", "2/3", 0.75]], "relaxed_in": "r²SCAN+rVV10", "starting_structure": "a calculated one from the Materials Project", "slab": {"atoms": 36, "thickness_A": 27.6, "surface_cell": {"a": 4.84, "b": 8.39, "gamma": 90.0}}}, "ground_state": {"method": "r²SCAN+rVV10", "program": "dft", "energy_above_hull_meV_per_atom": 0, "magnetic_order": "none"}, "notes_on_the_results": {"notes": ["The ionisation energy lies outside the usual range, so it may be wrong.", "The face has states of its own at the Fermi level. Moments or a larger reconstruction could open a gap and lower the energy.", "HSE06 was run on a mesh that is coarse for a slab with no gap, so its band edges are less sure.", "The values leave out spin–orbit coupling, which takes the crystal's gap from 0.26 to 0.10 eV, and can move both band edges.", "The remaining notes are on the crystal's structure and ground state.", "In r²SCAN+rVV10, a gap as narrow as this crystal's is often half the real one, or less."]}, "run_times": {"this_property": ["The learned potential PET-OMat, first guess at the structure, which DFT may not use (6 atoms): 11 s on 4 vCPUs (AMD EPYC).", "The learned potential PET-OMat, screening and relaxations of candidate slabs, 4 runs (at most 128 atoms): from 21 s (1 face) to 2.7 min (13 faces) on 16 vCPUs, summing to 4.6 min.", "r²SCAN+rVV10 relaxation in a fixed cell, 7 runs (cell with vacuum): from 28 s (24 atoms, 15 k-points, 4 steps) to 86 s (72 atoms, 9 k-points, 4 steps) on 16 vCPUs (AMD EPYC), summing to 6.2 min.", "r²SCAN+rVV10 single point, 8 runs: from 19 s (30 atoms, 8 k-points, cell with vacuum) to 1.7 min (72 atoms, 9 k-points, cell with vacuum) on 16 vCPUs (AMD EPYC), summing to 5.7 min.", "r²SCAN+rVV10 single point, 2 runs: 26 s (6 atoms, 198 k-points) and 31 s (12 atoms, 81 k-points) on 4 vCPUs (AMD EPYC).", "r²SCAN+rVV10 single point with band energies, 2 runs (cell with vacuum): 71 s (42 atoms, 18 k-points, bands at 18 k-points) and 2.6 min (72 atoms, 9 k-points, bands at 14 k-points) on 16 vCPUs (AMD EPYC).", "r²SCAN+rVV10 single point with band energies, 2 runs (6 atoms, bands at 1 k-point): 7 s (108 k-points) and 12 s (144 k-points) on 4 vCPUs (AMD EPYC).", "HSE06 single point (6 atoms, 108 k-points): 18 s on 16 vCPUs (AMD EPYC).", "HSE06 single point, 2 runs (cell with vacuum): 24 min (24 atoms, 15 k-points) and 2.4 h (30 atoms, 8 k-points) on 16 vCPUs (AMD EPYC).", "HSE06 single point (48 atoms, 4 k-points, cell with vacuum): 2.3 h on 32 vCPUs (AMD EPYC).", "r²SCAN+rVV10 single point, 2 runs (cell with vacuum): 53 s (24 atoms, 15 k-points) and 3.7 min (36 atoms, 84 k-points) on 16 vCPUs.", "r²SCAN+rVV10 single point with band energies (36 atoms, 84 k-points, bands at 22 k-points, cell with vacuum): 5.8 min on 16 vCPUs (AMD EPYC).", "Together these used 128 vCPU-hours.", "These runs were for 3 cuts of its faces together."]}}